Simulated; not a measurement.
{"material": "Sn(100) on MgO(110) (rock salt structure)", "family": "metal films on oxides and halides", "design": {"metal": "Sn(100)", "substrate": "MgO(110)"}, "interface": "Sn(100) on MgO(110) (rock salt structure)", "metal_structure": "β-tin", "model": "A clean film on a clean face, at 0 K. It is strained to a common cell with at least six of its atoms to a layer, and never to a smaller one or a multiple of that, even where the two lattices match, so it usually meets the face at many different sites. The work of adhesion is the work to part them, or twice the metal's surface energy if that is less. The contact angle follows from it by the Young–Dupré equation.", "method": "r²SCAN+rVV10 with PAW at 450 eV, in the DFT code. The learned potential PET-MAD searched for the face's reconstruction and the film's placing, and DFT relaxed the lowest that it found, with the ceramic's lower half held and the film's outer layers rigid. There is no dipole correction. Each material's crystal and surface energy, and an insulator's band edges, were calculated once beforehand, and aren't among this design's timed runs.", "check_against_measurements": {"summary": "The work of adhesion was compared with published wetting, mostly read at second hand (Harding 1970, Ogino 1973, Li 1992, Gladkikh 2015, and others). Nearly all is of liquid drops, whose works were divided by 0.78, the median ratio of the liquids' measured tensions to the calculated surface energies. On 46 pairs, changes were 0.73 J/m² off, against 0.84 for predicting none, but changes of substrate alone were no better than predicting none, and Fe, Co and Ni on silica came out about 1 J/m² too low. So the least change is supported only for a change of metal. A single contact angle, fitted to all pairs, does better, at 0.60. Pairs that reacted in the laboratory were left out, though some are allowed here, such as Ti on MgO. The angle was not scored, and the height and the barrier are unchecked. Three pairs that were found later, on Y₂O₃ and BaTiO₃, were missed by 0.4 to 0.6 J/m², and leave those figures nearly as they are. Only 16 of the listed crystals were compared, so the rest are unchecked, as are films of Sb, Bi and compounds.", "properties": {"work of adhesion": {"bar": "missed, with an error in a change of 0.73 J/m² where at most 0.45 was allowed, and 73% of signs right where 80% were needed", "least_change_taken_as_resolved": "0.8 J/m²"}}, "failed": {"a work of adhesion's change between two substrates": "an error in a change of 0.68 J/m², against a bar of 0.45 and 0.60 for predicting no change"}}, "work_of_adhesion_J_per_m2": 0.97, "work_to_part_J_per_m2": 0.97, "work_to_part_before_sides_relax_J_per_m2": 1.5, "work_to_part_by_PET_MAD_J_per_m2": 0.72, "given_back_as_sides_relax_J_per_m2": {"film": 0.31, "ceramic": 0.22}, "contact_angle_degrees": 51, "metal_surface_energy_J_per_m2": 0.59, "ceramic_surface_energy_mean_of_both_faces_J_per_m2": 2.67, "first_layer_above_highest_ceramic_atom_angstrom": 2.47, "first_layer_to_nearest_ceramic_atom": {"Sn–O": {"least_angstrom": 2.26, "mean_angstrom": 3.18, "film_atoms": 8, "film_atoms_near_the_least": 2, "near_means_within_angstrom": 0.35}, "Sn–Mg": {"least_angstrom": 3.08, "mean_angstrom": 3.19, "film_atoms": 8, "film_atoms_near_the_least": 8, "near_means_within_angstrom": 0.35}}, "in_the_top_angstrom_of_a_cell_of_the_bare_face": "1 O and 1 Mg", "area_angstrom2": 74.7, "film_principal_strains": [0.0112, -0.0027], "angle_as_laid_between_film_shortest_in_plane_bond_and_face_shortest_repeat_degrees": 14.9, "k_mesh": [4, 2, 1], "electron_barrier_with_HSE06_edges_eV": 2.92, "ceramic_HSE06_gap_on_its_mesh_eV": 6.61, "barrier_range_over_the_middle_atoms_eV": 0.35, "barrier_definition": "The bulk's HSE06 conduction edge, lined up on the electrostatic potential at the slab's middle atoms, less the slab's r²SCAN+rVV10 Fermi level. The range is the span of those atoms' line-ups. That span is between single sites of a thin, relaxed slab, and isn't the mean's error. In 173 test designs the innermost atoms alone moved the mean by at most about 0.25 eV.", "bulk_HSE06_and_r2SCAN_edges_seconds_on_16_CPUs": 3, "structure_relaxed_by_PET_MAD": {"cell_angstrom": [[5.933, 0.0, 0.0], [0.0, 12.586, 0.0], [0.0, 0.0, 29.896]], "elements": ["O", "O", "O", "O", "O", "O", "Mg", "Mg", "Mg", "Mg", "Mg", "Mg", "O", "O", "O", "O", "O", "O", "Mg", "Mg", "Mg", "Mg", "Mg", "Mg", "O", "O", "O", "O", "O", "O", "Mg", "Mg", "Mg", "Mg", "Mg", "Mg", "O", "O", "O", "O", "O", "O", "Mg", "Mg", "Mg", "Mg", "Mg", "Mg", "O", "O", "O", "O", "O", "O", "Mg", "Mg", "Mg", "Mg", "Mg", "Mg", "O", "O", "O", "O", "O", "O", "Mg", "Mg", "Mg", "Mg", "Mg", "Mg", "Sn", "Sn", "Sn", "Sn", "Sn", "Sn", "Sn", "Sn", "Sn", "Sn", "Sn", "Sn", "Sn", "Sn", "Sn", "Sn", "Sn", "Sn", "Sn", "Sn", "Sn", "Sn", "Sn", "Sn", "Sn", "Sn", "Sn", "Sn", "Sn", "Sn", "Sn", "Sn"], "positions_angstrom": [[5.93, 2.1, 5.5], [5.93, 6.295, 5.5], [5.93, 10.49, 5.5], [2.964, 2.1, 5.5], [2.964, 6.295, 5.5], [2.964, 10.49, 5.5], [5.93, 12.585, 5.569], [5.93, 4.195, 5.569], [5.93, 8.39, 5.569], [2.964, 12.585, 5.569], [2.964, 4.195, 5.569], [2.964, 8.39, 5.569], [1.481, 0.0, 6.916], [1.481, 4.196, 6.916], [1.481, 8.391, 6.916], [4.448, 0.0, 6.916], [4.448, 4.196, 6.916], [4.448, 8.391, 6.916], [1.482, 2.097, 6.87], [1.482, 6.293, 6.87], [1.482, 10.488, 6.87], [4.449, 2.097, 6.87], [4.449, 6.293, 6.87], [4.449, 10.488, 6.87], [0.0, 2.098, 8.44], [0.0, 6.293, 8.44], [0.0, 10.488, 8.44], [2.966, 2.098, 8.44], [2.966, 6.293, 8.44], [2.966, 10.488, 8.44], [0.0, 0.0, 8.44], [0.0, 4.195, 8.44], [0.0, 8.39, 8.44], [2.966, 0.0, 8.44], [2.966, 4.195, 8.44], [2.966, 8.39, 8.44], [1.484, 0.009, 9.911], [1.483, 4.187, 9.911], [1.483, 8.391, 9.868], [4.45, 0.008, 9.912], [4.449, 4.188, 9.912], [4.45, 8.391, 9.868], [1.484, 2.097, 9.896], [1.484, 6.297, 9.889], [1.483, 10.484, 9.89], [4.451, 2.097, 9.898], [4.45, 6.296, 9.89], [4.451, 10.484, 9.89], [5.934, 2.07, 11.456], [5.932, 6.29, 11.407], [5.934, 10.518, 11.423], [2.968, 2.13, 11.455], [2.968, 6.264, 11.421], [2.964, 10.493, 11.409], [5.936, 12.564, 11.486], [5.933, 4.222, 11.388], [5.933, 8.384, 11.404], [2.967, 12.559, 11.388], [2.968, 4.218, 11.482], [2.966, 8.397, 11.404], [1.572, -0.006, 12.862], [1.396, 4.214, 12.858], [1.483, 8.386, 12.725], [4.363, -0.016, 12.859], [4.538, 4.209, 12.862], [4.449, 8.394, 12.725], [1.486, 2.106, 12.848], [1.495, 6.412, 12.828], [1.471, 10.357, 12.832], [4.451, 2.095, 12.848], [4.437, 6.421, 12.83], [4.461, 10.368, 12.83], [2.956, 2.866, 15.628], [2.964, 6.225, 15.619], [2.969, 9.404, 15.629], [2.961, 12.493, 14.634], [-0.011, 4.294, 14.635], [-0.005, 7.377, 15.639], [-0.003, 10.561, 15.613], [-0.006, 13.917, 15.629], [-0.013, 1.887, 18.506], [-0.006, 4.929, 18.588], [-0.006, 8.095, 18.569], [-0.006, 11.25, 18.46], [2.951, 2.322, 18.504], [2.96, 5.544, 18.464], [2.96, 8.703, 18.564], [2.96, 11.868, 18.59], [2.958, 3.283, 21.463], [2.958, 6.43, 21.463], [2.958, 9.576, 21.463], [2.958, 12.723, 21.463], [-0.008, 4.07, 21.463], [-0.008, 7.216, 21.463], [-0.008, 10.363, 21.463], [-0.008, 13.509, 21.463], [-0.008, 1.71, 24.396], [-0.008, 4.856, 24.396], [-0.008, 8.003, 24.396], [-0.008, 11.149, 24.396], [2.958, 2.497, 24.396], [2.958, 5.643, 24.396], [2.958, 8.79, 24.396], [2.958, 11.936, 24.396]]}, "structure_relaxed_by_DFT": {"cell_angstrom": [[5.933, 0.0, 0.0], [0.0, 12.586, 0.0], [0.0, 0.0, 29.896]], "elements": ["O", "O", "O", "O", "O", "O", "Mg", "Mg", "Mg", "Mg", "Mg", "Mg", "O", "O", "O", "O", "O", "O", "Mg", "Mg", "Mg", "Mg", "Mg", "Mg", "O", "O", "O", "O", "O", "O", "Mg", "Mg", "Mg", "Mg", "Mg", "Mg", "O", "O", "O", "O", "O", "O", "Mg", "Mg", "Mg", "Mg", "Mg", "Mg", "O", "O", "O", "O", "O", "O", "Mg", "Mg", "Mg", "Mg", "Mg", "Mg", "O", "O", "O", "O", "O", "O", "Mg", "Mg", "Mg", "Mg", "Mg", "Mg", "Sn", "Sn", "Sn", "Sn", "Sn", "Sn", "Sn", "Sn", "Sn", "Sn", "Sn", "Sn", "Sn", "Sn", "Sn", "Sn", "Sn", "Sn", "Sn", "Sn", "Sn", "Sn", "Sn", "Sn", "Sn", "Sn", "Sn", "Sn", "Sn", "Sn", "Sn", "Sn"], "positions_angstrom": [[5.93, 2.1, 5.5], [5.93, 6.295, 5.5], [5.93, 10.49, 5.5], [2.964, 2.1, 5.5], [2.964, 6.295, 5.5], [2.964, 10.49, 5.5], [5.93, 12.585, 5.569], [5.93, 4.195, 5.569], [5.93, 8.39, 5.569], [2.964, 12.585, 5.569], [2.964, 4.195, 5.569], [2.964, 8.39, 5.569], [1.481, 0.0, 6.916], [1.481, 4.196, 6.916], [1.481, 8.391, 6.916], [4.448, 0.0, 6.916], [4.448, 4.196, 6.916], [4.448, 8.391, 6.916], [1.482, 2.097, 6.87], [1.482, 6.293, 6.87], [1.482, 10.488, 6.87], [4.449, 2.097, 6.87], [4.449, 6.293, 6.87], [4.449, 10.488, 6.87], [0.0, 2.098, 8.44], [0.0, 6.293, 8.44], [0.0, 10.488, 8.44], [2.966, 2.098, 8.44], [2.966, 6.293, 8.44], [2.966, 10.488, 8.44], [0.0, 0.0, 8.44], [0.0, 4.195, 8.44], [0.0, 8.39, 8.44], [2.966, 0.0, 8.44], [2.966, 4.195, 8.44], [2.966, 8.39, 8.44], [1.483, 0.009, 9.913], [1.483, 4.186, 9.913], [1.483, 8.39, 9.87], [4.45, 0.009, 9.913], [4.45, 4.186, 9.913], [4.45, 8.39, 9.87], [1.483, 2.098, 9.896], [1.484, 6.298, 9.89], [1.482, 10.483, 9.89], [4.45, 2.098, 9.896], [4.449, 6.298, 9.89], [4.45, 10.483, 9.89], [5.932, 2.066, 11.449], [5.932, 6.288, 11.406], [5.932, 10.519, 11.414], [2.966, 2.128, 11.449], [2.966, 6.263, 11.414], [2.966, 10.493, 11.406], [5.932, 12.565, 11.48], [5.932, 4.219, 11.382], [5.933, 8.384, 11.407], [2.966, 12.562, 11.382], [2.966, 4.216, 11.481], [2.966, 8.397, 11.407], [1.577, -0.013, 12.856], [1.389, 4.207, 12.856], [1.483, 8.391, 12.727], [4.355, -0.012, 12.856], [4.543, 4.207, 12.856], [4.449, 8.391, 12.727], [1.483, 2.098, 12.838], [1.499, 6.41, 12.822], [1.466, 10.374, 12.821], [4.449, 2.097, 12.838], [4.432, 6.41, 12.821], [4.466, 10.372, 12.821], [2.967, 2.883, 15.567], [2.964, 6.195, 15.526], [2.965, 9.342, 15.579], [2.966, 12.484, 14.633], [-0.003, 4.294, 14.632], [-0.002, 7.427, 15.592], [-0.003, 10.58, 15.53], [0.001, 13.896, 15.569], [-0.007, 1.915, 18.414], [-0.007, 4.98, 18.456], [-0.006, 8.117, 18.478], [-0.009, 11.258, 18.373], [2.96, 2.296, 18.415], [2.96, 5.541, 18.375], [2.96, 8.684, 18.472], [2.958, 11.818, 18.46], [2.96, 3.283, 21.363], [2.96, 6.43, 21.363], [2.96, 9.576, 21.363], [2.96, 12.723, 21.363], [-0.007, 4.07, 21.363], [-0.007, 7.216, 21.363], [-0.007, 10.363, 21.363], [-0.007, 13.509, 21.363], [-0.007, 1.71, 24.296], [-0.007, 4.856, 24.296], [-0.007, 8.003, 24.296], [-0.007, 11.149, 24.296], [2.96, 2.497, 24.296], [2.96, 5.643, 24.296], [2.96, 8.79, 24.296], [2.96, 11.936, 24.296]]}, "run_times": ["search of a film's placings with PET-MAD (104 atoms): 54 s on 16 vCPUs (AMD EPYC).", "r²SCAN+rVV10 relaxation of a slab, 5 runs (32 to 104 atoms): 26 to 864 s each on 16 vCPUs (AMD EPYC, Intel Xeon).", "r²SCAN+rVV10 levels of a slab (104 atoms): 261 s on 16 vCPUs (Intel Xeon)."]}